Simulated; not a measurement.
{"formula": "MgPd3Al2", "space_group": "P4/mmm", "property": "Bader charges", "method": {"name": "r²SCAN, with Bader's analysis of the density", "program": "our DFT code", "known_error": "In our tests on over 100 crystals, our DFT code's and VASP's mean charges of an element differed by 0.01 e in the median, and by about 0.3 e at most, in perchlorates, where our DFT code's match a calculation with all the electrons."}, "notes": ["Sites are numbered by element in the order of the structure's list, and are given only where an element's atoms differ by 0.05 e or more.", "A Bader charge is not an oxidation state: in a salt it's usually smaller, and in an alloy it also counts how the atoms share the space.", "Our own script averages the atoms' charges, and gives any maximum of the density on a bond between two like atoms of a non-metal or metalloid to those atoms.", "Electrons between the atoms, as in an electride, count as an atom's unless the density has a maximum there."], "values": {"mean_charges_e": {"Mg": 1.58, "Pd": -1.77, "Al": 1.86}, "charges_of_unlike_sites_e": {"Pd1": -1.69, "Pd2": -1.81}, "mean_basin_volumes_Å3": {"Mg": 5.8, "Pd": 23.4, "Al": 6.4}}, "structure": {"cell": {"a": 3.039, "c": 9.612}, "sites": [["Mg", "1a", 0, 0, 0], ["Pd", "1d", 0.5, 0.5, 0.5], ["Pd", "2h", 0.5, 0.5, 0.189], ["Al", "2g", 0, 0, 0.3375]], "relaxed_in": "r²SCAN", "starting_structure": "a calculated one from the Alexandria database"}, "ground_state": {"method": "r²SCAN", "program": "our DFT code", "energy_above_hull_meV_per_atom": 3, "magnetic_order": "none"}, "run_times": {"this_property": ["Our DFT code, r²SCAN single point with Bader charges (6 atoms, 972 k-points): 15 s on 4 vCPUs (AMD EPYC)."]}}